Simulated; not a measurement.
{"formula": "KCu3O(SO4)2Cl", "space_group": "Pnma", "property": "band gap", "method": {"name": "HSE06, without phonons or spin–orbit coupling", "program": "dft", "known_error": "In our tests on nine magnetic oxides of copper, HSE06's gap was always wider than the measured one, by 1.4 eV on average."}, "notes": ["Excitations within a partly filled d shell can absorb light far below this gap.", "Coordinates of k are in the reciprocal axes of the conventional cell.", "The remaining notes are on the crystal's structure and ground state.", "A measured crystal that otherwise matches it is reported with a distortion to a lower symmetry, which the calculated one lacks.", "r²SCAN can choose the wrong magnetic order, or give one to a crystal that really has none."], "caution": "The crystal's structure or ground state is in some doubt; see the notes after the results.", "structure": {"cell": {"a": 9.725, "b": 7.096, "c": 12.855}, "sites": [["K", "4c", 0.1391, 0.25, 0.4257], ["Cu", "4a", 0, 0, 0], ["Cu", "4c", 0.1524, 0.25, 0.8524], ["Cu", "4c", 0.2215, 0.25, 0.0933], ["S", "4c", 0.3336, 0.25, 0.6455], ["S", "4c", 0.4303, 0.25, 0.2895], ["Cl", "4c", 0.3606, 0.25, 0.942], ["O", "4c", 0.0775, 0.25, 0.9908], ["O", "4c", 0.0839, 0.25, 0.2138], ["O", "4c", 0.2078, 0.25, 0.7078], ["O", "4c", 0.3877, 0.25, 0.1777], ["O", "4c", 0.4578, 0.25, 0.7094], ["O", "8d", 0.1229, 0.5818, 0.8435], ["O", "8d", 0.1714, 0.5805, 0.0756]], "relaxed_in": "r²SCAN", "starting_structure": "a measured one from the Crystallography Open Database"}, "values": {"band_gap_eV": 3.62, "gap_type": "indirect, but nearly direct", "valence_top_at": "zone-boundary point k = (0.5, 0, 0)", "conduction_bottom_at": "zone-boundary point k = (0, 0.5, 0)", "least_direct_gap_eV": 3.64, "least_direct_gap_at": "zone-boundary point k = (0.5, 0, 0)", "sizes_of_the_largest_moments_within_atomic_spheres_μB": {"Cu": 0.75, "O": 0.18, "Cl": 0.12}}, "ground_state": {"method": "r²SCAN", "program": "dft", "energy_above_hull_meV_per_atom": 0, "band_gap_eV": 1.21, "magnetic_order": "antiferromagnetic"}, "notes_on_the_results": {"notes": ["The remaining notes are on the crystal's structure and ground state.", "The crystal's relaxation began in space group Pna2_1 with 64 atoms in the primitive cell, and ended within 0.03 Å of the higher symmetry of space group Pnma.", "In its magnetic order, a distortion shifts atoms by up to 0.03 Å, which is averaged out in the structure that is given."]}, "run_times": {"this_property": ["HSE06 single point with band energies (64 atoms, 4 k-points, bands at 6 k-points, spin-polarised): 5.2 min on 32 vCPUs (Intel Xeon)."]}}